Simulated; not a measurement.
{"formula": "Cu2ZnSnS4", "space_group": "Pmn2_1", "property": "point defect", "of": {"defect": "Fe on Sn's site"}, "method": {"name": "HSE06 supercell at one k-point, with the atoms held where r²SCAN left them after a search in PBEsol, and corrected for its size", "program": "VASP 6.6.1, with our DFT code for the band gap and the permittivities, and pydefect 0.10.1 for the correction", "known_error": "Twelve levels of V to Ni in five semiconductors, none an oxide or halide, lay 0.2 eV too near the valence band on average and up to 0.75."}, "notes": ["Charges from +2 to −4 were calculated, in a supercell of 64 atoms whose images lie 11.9 Å apart. There, at one mean-value k-point, away from Γ, VASP relaxed 32 defect structures with PBEsol, and then, with r²SCAN, the best at each charge that the defect held. A relaxation stops, often at its first step in the second functional, once it is predicted to gain under 4 meV more in the first or 8 meV in the second, and that gain is counted. One that runs out of steps may have up to 50 meV left. The size correction (after Kumagai and Oba) uses a static permittivity of 9.9 to 11.2 by axis, from our DFT code's perturbation theory with r²SCAN. That functional gives this crystal a direct gap of only 0.39 eV, so the permittivity is a rough one, from a coarse k-mesh that avoids the points of high symmetry.", "Where Fe has a partly filled d or f shell, its levels are less sure, since its structures and spins are r²SCAN's, and a hybrid too can misplace such a shell.", "Only the nearest neighbours are listed, so longer bonds may be left out.", "The remaining notes are on the crystal's structure and ground state.", "A real form can lie above another if it is made at high pressure or temperature. DFT can also misrank two forms, as r²SCAN puts rutile above anatase, and hcp Co above bcc.", "r²SCAN puts Cu's and Ag's filled d levels too high, so such a compound's gap is typically 0.6 to 1.1 eV too narrow, and can close."], "caution": "Some of these results are doubtful; see the notes after them.", "structure": {"cell": {"a": 7.607, "b": 6.615, "c": 6.304}, "sites": [["Cu", "4b", 0.2508, 0.1683, 0], ["Zn", "2a", 0, 0.3341, 0.4953], ["Sn", "2a", 0, 0.664, 0.9957], ["S", "2a", 0, 0.3177, 0.867], ["S", "2a", 0, 0.671, 0.383], ["S", "4b", 0.2432, 0.1554, 0.3628]], "relaxed_in": "r²SCAN", "starting_structure": "a calculated one from the Materials Project"}, "values": {"host_band_gap_eV": 1.22, "stable_charges": [0, -1], "transition_levels": [{"charges": "0/-1", "above_valence_band_eV": null, "below_conduction_band_eV": null}]}, "ground_state": {"method": "r²SCAN", "program": "our DFT code", "energy_above_hull_meV_per_atom": 10, "magnetic_order": "none"}, "notes_on_the_results": {"notes": ["VASP then ran HSE06 on two of the defect's structures and on the perfect cell, with the atoms held. Those are the states that were stable in r²SCAN or might become so, and the hybrid hasn't tested any other charge. The valence-band top is the perfect cell's highest level, moved by r²SCAN's step from its k-point to the true top, and the gap of 1.2 eV is HSE06's by our DFT code. These values leave out spin–orbit coupling, which hardly changes the ground state's gap.", "A carrier is widely spread in the hybrid. In so small a cell its exchange with itself and the size correction then make its level too deep, so that isn't settled. In our tests such acceptors came out 0.15 to 0.35 eV deeper than measured.", "As the Fermi level rises through the gap, the defect's charge goes from 0 to −1. (0/−1) isn't settled, and came out 0.21 eV above the valence-band top and 1.01 eV below the conduction-band bottom. No positive state was found to be stable in the gap.", "Counting from the valence-band top, the study from r²SCAN's energies, in the same gap, has (0/−1) at 0.10 eV.", "At a charge of −1, with five unpaired electrons and 84% of the atoms' spin on one Fe, it has 4 S at 2.31 Å, where Sn had 4 S at 2.44 Å. At a charge of 0, with four unpaired electrons and 82% of the atoms' spin on one Fe, it has 4 S at 2.30 Å, where Sn had 4 S at 2.44 Å.", "At a charge of 0 a carrier has a wide orbital, which in so small a cell gains up to 0.10 eV too much by exchange with itself, so it may be bound that much less.", "The remaining notes are on the crystal's structure and ground state.", "Another structure of this formula, a measured one (COD 4328658) in space group I-4, lies 8 meV per atom below the crystal."]}, "run_times": {"this_property": ["Our DFT code, r²SCAN single point (16 atoms, 36 k-points): 27 s on 4 vCPUs (Intel Xeon).", "Our DFT code, HSE06 single point (16 atoms, 54 k-points): 2.9 min on 16 vCPUs (AMD EPYC).", "Our DFT code, r²SCAN single point with band energies (16 atoms, 64 k-points, bands at 4 k-points): 48 s on 4 vCPUs (Intel Xeon).", "Our DFT code, r²SCAN DFPT permittivity and Born charges with their ground state (16 atoms, 36 k-points): 5.3 min on 16 vCPUs (AMD EPYC).", "Our DFT code, r²SCAN DFPT Γ-point phonons with their ground state (16 atoms, 36 k-points): 75 min on 16 vCPUs (AMD EPYC).", "pydefect, finite-size charge corrections, 33 runs: 2 to 4 s each on 4 vCPUs, summing to 81 s.", "Its runs, timed or not, include those on the perfect crystal, and the semilocal search for the defect's structures."]}}